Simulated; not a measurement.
{"formula": "InVO4", "space_group": "C2/m", "property": "vacancy", "of": {"defect": "V vacancy", "site": ["V", "4i", 0.2732, 0, 0.9051], "charge": 0}, "method": {"name": "r²SCAN supercell, relaxed in a fixed cell", "program": "dft", "known_error": "In 25 pure metals the vacancy's energy was 0.3 eV from the measured one on average and up to 1.1 eV off, and five vacancies other than O's in compounds with a gap were 0.2 to 1.1 eV too low; no alloy or metallic compound was checked, and of magnetic compounds only two oxides, whose O vacancies were 0.3 and 0.9 eV too high."}, "notes": ["Those differ slightly, which adds to the error of any difference between the runs, and can by itself fail a check.", "It is in a supercell of 96 atoms that repeats every 10.9 Å.", "In the compound the chemical potential of V is at most its element's, and wherever it is lower, the vacancy costs less by as much.", "Only the neutral defect was calculated, though in a crystal with a gap a charged one may cost less.", "An element's sites are numbered in the order in which the structure lists them.", "The remaining notes are on the crystal's structure and ground state.", "A real form can lie above another if it is made at high pressure or temperature. DFT can also misrank two forms, as r²SCAN puts rutile above anatase, and hcp Co above bcc.", "In our tests on thirteen oxides of pentavalent V, the gap in r²SCAN was from 13% narrower than the measured one to 30% wider, and more often wider."], "structure": {"cell": {"a": 10.305, "b": 9.43, "c": 7.059, "beta": 104.82}, "sites": [["In", "4g", 0, 0.1875, 0], ["In", "4i", 0.2111, 0, 0.3684], ["V", "4h", 0, 0.252, 0.5], ["V", "4i", 0.2732, 0, 0.9051], ["O", "4i", 0.1412, 0, 0.0388], ["O", "4i", 0.2067, 0, 0.6622], ["O", "8j", 0.048, 0.1554, 0.313], ["O", "8j", 0.1324, 0.3498, 0.6078], ["O", "8j", 0.1402, 0.3512, 0.0269]], "relaxed_in": "r²SCAN", "starting_structure": "a calculated one from the Materials Project"}, "values": {"formation_energy_with_its_atom_put_in_its_element_eV": 12.01, "the_same_with_no_atom_moved_eV": 16.84, "element_as": "bcc V (space group Im-3m)", "change_of_net_moment_muB": 1.0}, "ground_state": {"method": "r²SCAN", "program": "dft", "energy_above_hull_meV_per_atom": 24, "magnetic_order": "none"}, "notes_on_the_results": {"notes": ["Of the sites that DFT relaxed, the cheapest is V2.", "Relaxing moves the nearest atoms: 4 O by between 0.32 Å inwards and 0.19 Å outwards. That counts only the distance from the site, and the whole move is up to 2.28 Å. The distances that shorten by 0.4 Å or more, to under 3.6 Å, are 2 O–O from 2.74 to 1.35 Å, 2 In–O from 4.45 to 3.09 Å, 1 O–V from 5.45 to 3.28 Å, 1 O–O from 2.81 to 2.23 Å and 2 O–O from 4.76 to 2.77 Å.", "The crystal's gap in r²SCAN is 3.35 eV, and the vacancy leaves 1.0 electrons in it, about 0.3 eV above the valence band, and 1.0 electrons in it, about 0.7 eV above the valence band, and 1.0 empty states in it, about 2.4 eV above the valence band. Further filled levels lie up to about 0.2 eV above the valence band.", "A learned potential (PET-OMat) finds the crystal itself ready to distort, which may be its own error, so DFT started from the undistorted crystal. There was no general search for other minima, and one may be lower. Six further starting structures for DFT, on one of the sites, had a new bond or two between the vacancy's anions. Those gave no clearly lower form. Also relaxed: V2 from a starting structure with bonded anions, 0.56 eV higher (its largest move is O's 0.92 Å, its shortest new contact is O–O at 1.21 Å and its highest filled level lies about 0.6 eV above the valence band); V2 from a starting structure with bonded anions, 1.38 eV higher (its largest move is O's 1.53 Å, its shortest new contact is O–O at 1.31 Å and its highest filled level lies about 1.4 eV above the valence band); V1, 1.41 eV higher (its largest move is O's 1.22 Å, its shortest new contact is O–O at 1.39 Å and its highest filled level lies about 2.0 eV above the valence band); V2 from a starting structure with bonded anions, 2.60 eV higher; V2 from a starting structure with bonded anions, 2.98 eV higher.", "The remaining notes are on the crystal's structure and ground state.", "The crystal lies 24 meV per atom above another structure of this formula, a measured one (COD 2106117) in space group Cmcm."]}, "run_times": {"this_property": ["The learned potential PET-OMat, relaxations of a supercell with a vacancy (95 atoms, 2 defect positions): 2.8 min on 16 vCPUs (Intel Xeon).", "r²SCAN relaxation in a fixed cell, 16 runs (6 k-points): from 45 s (96 atoms, 6 steps) to 6.0 min (95 atoms, 15 steps) on 16 vCPUs, summing to 47 min.", "r²SCAN single point, 17 runs: from 6 s (24 atoms, 72 k-points) to 2.4 min (95 atoms, 6 k-points, spin-polarised) on 16 vCPUs, summing to 22 min.", "r²SCAN single point (24 atoms, 24 k-points): 18 s on 4 vCPUs (AMD EPYC).", "r²SCAN single point, 2 runs (95 atoms, 6 k-points, spin-polarised): 6.4 to 8.7 min each on 16 vCPUs (Intel Xeon).", "r²SCAN relaxation in a fixed cell (95 atoms, 6 k-points, spin-polarised, 9 steps): 21 min on 16 vCPUs (Intel Xeon).", "Together these used 29 vCPU-hours.", "Its runs, timed or not, include those on the perfect crystal, but not any shared ones behind its element's energy."]}}